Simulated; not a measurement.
{"formula": "C8H12N2NiO4S", "space_group": "Pmc2_1", "property": "band gap and magnetic moments under pressure", "method": {"name": "r²SCAN+rVV10, from cells of slightly less and more volume with the shape and atoms relaxed, at 0 K", "program": "dft", "known_error": "In our tests of r²SCAN on nine mostly stiff crystals without moments, the gap's dE/d ln V was on average 1.0 eV from the measured one and its dE/dP 7 meV per GPa, though a soft crystal's error per GPa can be many times that, and those tests say nothing of a magnet's slopes."}, "notes": ["The remaining notes are on the crystal's structure and ground state.", "Without a U, the gap in r²SCAN+rVV10 of a compound with moments on an open d shell can be several times too narrow.", "r²SCAN+rVV10 can choose the wrong magnetic order, or give one to a crystal that really has none."], "caution": "Some of these results are doubtful; see the notes after them.", "values": {"gap_slope_with_pressure_meV_per_GPa": null, "gap_slope_with_log_volume_eV": null, "least_direct_gap_slope_with_log_volume_eV": null, "log_moment_slope_with_log_volume": 0.0, "hydrostatic_bulk_modulus_GPa": 38.5}, "structure": {"cell": {"a": 10.636, "b": 4.755, "c": 9.602}, "sites": [["N", "4c", 0.3501, 0.0531, 0], ["H", "2a", 0, 0.1456, 0.3644], ["H", "2a", 0, 0.3924, 0.7167], ["H", "4c", 0.2017, 0.4182, 0.1319], ["H", "4c", 0.2184, 0.2311, 0.4214], ["H", "4c", 0.2427, 0.0695, 0.8204], ["H", "4c", 0.3439, 0.008, 0.1034], ["H", "4c", 0.3712, 0.2619, 0.9954], ["Ni", "2b", 0.5, 0.1594, 0.4176], ["C", "2a", 0, -0.023, 0.4408], ["C", "2a", 0, 0.443, 0.1383], ["C", "4c", 0.1144, 0.1257, 0.9891], ["C", "4c", 0.1141, 0.3379, 0.0894], ["C", "4c", 0.2314, 0.0037, 0.4277], ["O", "2b", 0.5, 0.1004, 0.7483], ["O", "2b", 0.5, 0.4582, 0.5753], ["O", "4c", 0.3884, 0.4573, 0.2938], ["S", "2b", 0.5, 0.4096, 0.7284]], "relaxed_in": "r²SCAN+rVV10", "starting_structure": "a measured one from the Crystallography Open Database"}, "ground_state": {"method": "r²SCAN+rVV10", "program": "dft", "energy_above_hull_meV_per_atom": 154, "band_gap_eV": 3.15, "magnetic_order": "ferromagnetic", "kind_of_order_is_decided_in_this_method": false}, "notes_on_the_results": {"notes": ["With 2% less and more volume (steps of 0.02 in ln V), and the shape and atoms relaxed, in the same magnetic order, the pressure changes by +0.82 and −0.73 GPa, which is a bulk modulus of 38.5 GPa. Each 1% of volume changes a by 0.10%, b by 0.45% and c by 0.44%.", "The r²SCAN+rVV10 gap changes by +5 meV when squeezed and by −42 meV when stretched. Those make no single slope. The squeezed side alone gives a dE/d ln V of −0.23 eV and the stretched side −2.09, and neither counts as a result.", "The least direct gap changes by +2 meV when squeezed and by −33 meV when stretched. Those make no single slope. The squeezed side alone gives a dE/d ln V of −0.09 eV and the stretched side −1.66, and neither counts as a result.", "The integral of the spin density's size, which is 0.07 μB per atom, changes by 0.00% when squeezed and by 0.00% when stretched, so d ln m/d ln V is 0.00. The net moment doesn't change.", "The remaining notes are on the crystal's structure and ground state.", "The magnetic order is undecided, since the lowest states are too close to rank with confidence.", "The gap depends on the order: in r²SCAN+rVV10 and on the same k-points, another state, with opposed spins and no net moment, has a gap that is 0.06 eV wider."]}, "run_times": {"this_property": ["r²SCAN+rVV10 relaxation in a fixed cell, 6 runs (56 atoms, 84 k-points, spin-polarised): from 44 s (2 steps) to 5.3 min (9 steps) on 16 vCPUs, summing to 14 min.", "r²SCAN+rVV10 single point with band energies, 3 runs (56 atoms, 84 k-points, bands at 27 k-points, spin-polarised): 48 to 52 s each on 16 vCPUs (AMD EPYC), summing to 2.5 min.", "Together these used 4.3 vCPU-hours."]}}